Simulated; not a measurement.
{"formula": "MnFe4Si3", "space_group": "Amm2", "property": "electric field gradients and quadrupole couplings", "method": {"name": "r²SCAN", "program": "dft", "known_error": "In our tests on 74 crystals, none a known magnet or with a U, 83 quadrupole couplings lay typically 10% from the measured ones, but small ones can be far off, and in four salts with nearly degenerate d orbitals Fe's Mössbauer splittings were mostly 1.6 to 3 times too large."}, "notes": ["The gradients are for atoms at rest. Vzz is the tensor's principal value of largest size. A coupling is the size of eQVzz/h, for the isotope's tabulated quadrupole moment Q (Stone, IAEA, INDC(NDS)-0833, 2021). A site's number counts its element's sites in the structure's order.", "The gradients are those of the magnetic state, whose order, uneven filling of the orbitals or slight distortion can give a site a gradient or an asymmetry that the structure's symmetry forbids. Where it makes a site's atoms differ, the largest is given. An NQR line leaves out the hyperfine field of that order, which would split it.", "The remaining notes are on the crystal's structure and ground state.", "r²SCAN puts the magnetic metals Cr, Fe and Co too low in energy beside many of their compounds, so one that has been made can seem unstable, most of all where that element is among its competing phases.", "r²SCAN can give a metal moments that are too large, or that the real one lacks, and can choose the wrong order."], "caution": "Some of these results are doubtful; see the notes after them.", "structure": {"cell": {"a": 4.657, "b": 11.616, "c": 6.865}, "sites": [["Mn", "4d", 0, 0.1154, 0], ["Fe", "2a", 0, 0, 0.3623], ["Fe", "2b", 0.5, 0, 0.8619], ["Fe", "4e", 0.5, 0.1156, 0.2344], ["Fe", "8f", 0.2491, 0.17, 0.6163], ["Si", "2a", 0, 0, 0.7073], ["Si", "2b", 0.5, 0, 0.5132], ["Si", "4d", 0, 0.198, 0.3204], ["Si", "4e", 0.5, 0.1977, 0.9156]], "relaxed_in": "r²SCAN", "starting_structure": "a calculated one from the Materials Project"}, "values": {"sites": {"Mn": {"Vzz_1e21_V_per_m2": 1.27, "asymmetry": 0.59, "Vzz_axis": "at 62° to its shortest bond (to Si)", "isotope": "55Mn", "quadrupole_coupling_size_MHz": 10.1, "highest_NQR_line_MHz": 2.87}, "Fe1": {"Vzz_1e21_V_per_m2": 3.87, "asymmetry": 0.41}, "Fe2": {"Vzz_1e21_V_per_m2": 4.46, "asymmetry": 0.64}, "Fe3": {"Vzz_1e21_V_per_m2": -6.18, "asymmetry": 0.78}, "Fe4": {"Vzz_1e21_V_per_m2": -2.76, "asymmetry": 0.33}, "Si1": {"Vzz_1e21_V_per_m2": 3.35, "asymmetry": 0.53}, "Si2": {"Vzz_1e21_V_per_m2": 3.41, "asymmetry": 0.32}, "Si3": {"Vzz_1e21_V_per_m2": 3.51, "asymmetry": 0.8}, "Si4": {"Vzz_1e21_V_per_m2": -3.03, "asymmetry": 0.93}}}, "ground_state": {"method": "r²SCAN", "program": "dft", "energy_above_hull_meV_per_atom": 15, "magnetic_order": "ferromagnetic", "kind_of_order_is_decided_in_this_method": false}, "notes_on_the_results": {"notes": ["By Löwdin's projections, Mn's d orbitals hold 5.80 electrons, and dxy + dx²−y² − (dxz + dyz)/2 − dz² is +0.06, with z along the axis of Vzz. These counts move charge from anions to cations, so they compare only between sites with like neighbours, and to about 0.03 electron. A positive imbalance makes Vzz more positive, but uneven p orbitals, which aren't counted, often outweigh it.", "At Fe1, Fe2, Fe3, Fe4, Si1, Si2, Si3 and Si4, a coarser mesh of k-points may change the gradient by up to a quarter, or by 0.04 × 10²¹ V/m² where it is small.", "Where the asymmetry is near 1, Vzz's sign and axis say little.", "The remaining notes are on the crystal's structure and ground state.", "The magnetic order is undecided, since the lowest states are too close to rank with confidence."]}, "run_times": {"this_property": ["r²SCAN single point with electric field gradients, 2 runs (16 atoms, spin-polarised): 1.7 min (480 k-points) and 2.4 min (960 k-points) on 16 vCPUs (AMD EPYC).", "r²SCAN single point (16 atoms, 480 k-points, spin-polarised): 1.8 min on 16 vCPUs (AMD EPYC).", "Together these used 94 vCPU-minutes."]}}